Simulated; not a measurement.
{"formula": "YPO4", "space_group": "I4_1/amd", "property": "the gap's shift by zero-point motion and by warming, and its slope", "method": {"name": "the gap with temperature, starting from the crystal as relaxed in r²SCAN", "program": "VASP 6.6.1; our DFT code; the learned potential PET-OMAD; the learned potential PET-MAD", "settings": {"functional": "r2SCAN"}, "run_in": "r²SCAN", "by_quantity": ["band gap: r²SCAN's gap plus its shift to 300 K, by r²SCAN's harmonic phonons, and in part a learned potential's expansion of a structure that it relaxed and DFT didn't", "slope of the gap with temperature, zero-point shift of the gap: r²SCAN's harmonic phonons, and in part a learned potential's expansion of a structure that it relaxed and DFT didn't"], "in_general": "Second-order perturbation theory (Allen, Heine and Cardona, non-adiabatic) shifts the ground state's band edges by PBEsol's or r²SCAN's harmonic phonons, corrected for long polar waves. Thermal expansion comes from a learned potential, which relaxes the crystal itself, and its effect from the ground state's method. Anharmonicity, spin–orbit coupling and excitons are omitted. PBE's zero-point shifts mostly lie within 25% of measured ones (Miglio and others, 2020), and slopes are usually too gentle. A run that names no functional takes r²SCAN where the tool allows that for the crystal, and otherwise PBEsol. In our tests on 15 crystals, r²SCAN's zero-point shifts were 40% over measured ones at the median. PBEsol's shifts are ABINIT's or Quantum ESPRESSO 7.5's, with our own pseudopotentials. r²SCAN's are VASP's, from displaced supercells. Our scripts join the sums and work out α, the expansion, supercells' force constants and, outside ABINIT, the longest waves."}, "caution": "Some of these results are doubtful; see the notes after them.", "values": {"zero-point_shift_of_the_gap_with_r²SCAN's_phonons_in_meV": -696, "shift_of_the_gap_at_300_K_from_the_static_crystal's_with_r²SCAN's_phonons_in_meV": -830, "change_of_the_gap_with_temperature_near_300_K_with_r²SCAN's_phonons_in_meV/K": -0.857, "change_of_the_gap_with_temperature_near_300_K_at_a_fixed_lattice_with_r²SCAN's_phonons_in_meV/K": -0.77, "zero-point_shift_of_the_gap_at_a_fixed_lattice_with_r²SCAN's_phonons_in_meV": -657, "shift_of_the_gap_at_300_K_at_a_fixed_lattice_with_r²SCAN's_phonons_in_meV": -777, "band_gap_at_300_K_with_r²SCAN's_phonons_in_eV": 5.76, "Fröhlich_coupling_α_of_the_more_strongly_coupled_carrier_with_r²SCAN's_phonons": 5.5}, "structure": {"origin_choice": 2, "cell": {"a": 6.904, "c": 6.025}, "sites": [["Y", "4a", 0, 0.75, 0.125], ["P", "4b", 0, 0.25, 0.375], ["O", "16h", 0, 0.0754, 0.2157]], "relaxed_in": "r²SCAN", "starting_structure": "a measured one from the Crystallography Open Database"}, "notes_on_the_results": {"notes": ["The gap with temperature, by the non-adiabatic theory of Allen, Heine and Cardona in VASP, with r²SCAN's electrons and harmonic phonons in the ground state's own cell. Between the ground state's band edges this calculation has a gap of 6.61 eV.", "At a fixed lattice, zero-point motion moves the valence edge (at Γ) by +354 meV and the conduction edge (at a point near k = (0.36, 0.36, 0)) by −303, and so the gap by −657. At 300 K these are +419, −358 and −777 meV.", "For comparison, the long-range field of polar phonons alone would bind a hole by 397 meV (α = 5.5, with ⟨√m⟩² = 3.6 electron masses), and an electron by 268 meV (α = 3.7, with ⟨√m⟩² = 1.6 electron masses). That is Fröhlich's αħω, with ε∞ = 3.1, ε₀ = 8.6 and a mean polar phonon of 71 meV. The Born charges and ε∞ are by perturbation theory in our DFT code, with r²SCAN.", "The phonons' mean energy is 60 meV. The atoms' root mean square displacements along one axis at 0 and 300 K are, in pm: O 5.5 and 8.1; P 3.8 and 6.0; Y 3.4 and 6.1.", "The thermal expansion is by the quasi-harmonic approximation to first order, in the learned potential PET-OMAD, on a structure that the potential relaxed and DFT didn't. Put on the ground state's own cell, it changes the volume by +0.64% at 0 K and +0.86% at 300 K, by which temperature it has changed a by +0.22% and c by +0.41%. In r²SCAN that moves the gap by −38 and −53 meV, with a slope of −0.087 meV/K near 300 K. A second learned potential, PET-MAD, gives its own expansion, likewise of a structure that it relaxed, by which the gap in r²SCAN moves by −33 and −42 meV, with a slope of −0.061 meV/K. Such potentials' expansions are typically 10 to 20% off measurement, and they often err on which axis expands more.", "In all, the gap lies −696 meV from the static crystal's at 0 K, and −830 meV at 300 K. Near 300 K it changes by −0.857 meV/K: −0.770 by vibrations and −0.087 by expansion. With r²SCAN's static gap of 6.59 eV, that leaves 5.76 eV at 300 K.", "The phonons were calculated in one supercell, of 48 atoms and with one wave vector for its electrons, and interpolated to a mesh of 16×16×16, with a correction for longer polar waves. Halving that mesh moves the shifts at 0 and 300 K by 1 and 6 meV, and the slope by 0.04 meV/K. The sum's broadening, of 20 meV, makes the polar phonons' part of the slope a tenth or two too steep."], "on_the_method": {"caveats": ["A second learned potential, PET-MAD, gives its own expansion, likewise of a structure that it relaxed, by which the gap in r²SCAN moves by −33 and −42 meV, with a slope of −0.061 meV/K. Such potentials' expansions are typically 10 to 20% off measurement, and they often err on which axis expands more."]}}, "run_times": {"this_calculation": ["Our DFT code, r²SCAN single point, 8 runs (12 atoms): from 2 s (4×4×4 k-mesh) to 8 s (256 k-points) on 4 vCPUs (Intel Xeon), summing to 48 s.", "Our DFT code, r²SCAN DFPT permittivity and Born charges with their ground state (12 atoms, 4×4×4 k-mesh): 73 s on 4 vCPUs (Intel Xeon).", "The learned potential PET-OMAD, relaxation, and quasi-harmonic phonons in supercells (12-atom unit cell): 84 s on 4 vCPUs (AMD EPYC).", "Our DFT code, r²SCAN single point with band energies, 8 runs (12 atoms, 4×4×4 k-mesh): from 4 s (bands at 1 k-point) to 7 s (bands at 41 k-points) on 4 vCPUs (Intel Xeon), summing to 47 s.", "The learned potential PET-MAD, relaxation, and quasi-harmonic phonons in supercells (12-atom unit cell): 1.9 min on 4 vCPUs (AMD EPYC)."]}}